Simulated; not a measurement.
{"formula": "La2BiAs", "space_group": "P6_3/mmc", "property": "plasma frequency and Fermi velocity", "method": {"name": "r²SCAN+rVV10", "program": "The DFT code and BoltzTraP2 26.3.1", "known_error": "In our tests on 28 metals, its plasma frequencies missed the measured ones by 13% in the median and were mostly too high, most of all in the magnets Fe and FeSn, at 1.7 and 2.6 times the measured."}, "notes": ["BoltzTraP2 interpolated the bands from 192 irreducible k-points. The sums over the Fermi surface are at 300 K, without spin–orbit coupling. The plasma frequency is Drude's, unscreened. All electrons are taken to have one mean free path λ, which isn't calculated. Correlations that make electrons heavier are left out."], "caution": "Some of these results are doubtful; see the notes after them.", "values": {"plasma_frequency_eV": 1.26, "rms_fermi_velocity_1e5_m_per_s": 4.09, "resistivity_times_mean_free_path_1e-16_ohm_m2": 130, "lowest_plasma_frequency_eV": 1.06, "highest_plasma_frequency_eV": 1.35, "resistivity_times_mean_free_path_along_best_axis_1e-16_ohm_m2": 116, "resistivity_times_mean_free_path_along_worst_axis_1e-16_ohm_m2": 174}, "structure": {"cell": {"a": 4.492, "c": 15.217}, "sites": [["La", "4f", "1/3", "2/3", 0.6132], ["Bi", "2c", "1/3", "2/3", 0.25], ["As", "2a", 0, 0, 0]], "relaxed_in": "r²SCAN+rVV10", "starting_structure": "a calculated one from the Alexandria database"}, "ground_state": {"method": "r²SCAN+rVV10", "program": "dft", "energy_above_hull_meV_per_atom": 86, "magnetic_order": "none"}, "notes_on_the_results": {"notes": ["The plasma frequency is 1.35 eV in the ab plane and 1.06 along c, with a root mean square of 1.26. On their own k-mesh, these sums have 0.12 states per eV and atom at the Fermi level.", "The resistivity times λ is 116 × 10⁻¹⁶ Ω m² in the ab plane and 174 along c, with a harmonic mean of 130.", "In this method it has few carriers, whose number rests on a slight overlap of the bands, so these figures are only rough.", "The remaining notes are on the crystal's structure and ground state.", "Another structure of this formula, one from Alexandria in space group R-3m, lies 63 meV per atom below the crystal.", "Spin–orbit coupling takes the ground state's density of states at the Fermi level from 0.12 to 0.20 per eV per atom."]}, "run_times": {"this_property": ["r²SCAN+rVV10 single point with band energies (8 atoms, 243 k-points, bands at 32 k-points): 19 s on 4 vCPUs (Intel Xeon).", "r²SCAN+rVV10 single point with band energies, 4 runs (8 atoms, 243 k-points): from 15 s to 22 s (both of those: bands at 320 k-points) on 16 vCPUs (Intel Xeon), summing to 72 s.", "BoltzTraP2, band interpolation and Boltzmann transport, 3 runs (8 atoms): from 3 s (6 bands, 32 irreducible k-points) to 4 s (7 bands, 81 irreducible k-points) on 4 vCPUs (AMD EPYC), summing to 10 s.", "Together these used 21 vCPU-minutes."]}}